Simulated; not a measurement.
{"formula": "La5In2Sb", "space_group": "I4/mcm", "property": "magnetic moments under pressure", "method": {"name": "r²SCAN, from cells of slightly less and more volume with the shape and atoms relaxed, at 0 K", "program": "dft", "known_error": "In our tests of r²SCAN on three strongly magnetic metals, the net moment's fall with pressure was within 12% of the measured one in two of them, but three times too small in YFe₂, and in 29 crystals whose d ln m/d ln V was 1 or more, another meta-GGA found no magnetic order in half, and typically differed by a factor of two in the rest."}, "notes": ["The values leave out spin–orbit coupling."], "caution": "Some of these results are doubtful; see the notes after them.", "values": {"log_moment_slope_with_log_volume": null, "hydrostatic_bulk_modulus_GPa": null}, "structure": {"cell": {"a": 8.827, "c": 13.465}, "sites": [["La", "4c", 0, 0, 0], ["La", "16l", 0.1678, 0.6678, 0.1539], ["In", "8h", 0.3722, 0.8722, 0], ["Sb", "4a", 0, 0, 0.25]], "relaxed_in": "r²SCAN", "starting_structure": "a calculated one from the Alexandria database"}, "ground_state": {"method": "r²SCAN", "program": "dft", "energy_above_hull_meV_per_atom": 27, "magnetic_order": "ferromagnetic"}, "notes_on_the_results": {"notes": ["Under pressure the cell's shape doesn't follow smoothly, so the numbers that follow may be far off, and don't count as results. With 2% less and more volume (steps of 0.02 in ln V), and the shape and atoms relaxed, in the same magnetic order, the pressure changes by +0.84 and −0.72 GPa, which is a bulk modulus of 38.9 GPa. Each 1% of volume changes a by 0.18% and c by 0.65%. The integral of the spin density's size, which is 0.17 μB per atom, changes by −13.38% when squeezed and by +18.17% when stretched, so d ln m/d ln V is 7.89. The net moment changes by +0.044 and −0.360 μB per formula unit.", "The remaining notes are on the crystal's structure and ground state.", "DFT often gives a metal weak moments that the real one lacks, so this one's may not be real."]}, "run_times": {"this_property": ["r²SCAN relaxation in a fixed cell, 7 runs (16 atoms, 200 k-points, spin-polarised): from 51 s (1 step) to 4.5 min (4 steps) on 16 vCPUs, summing to 15 min."]}}